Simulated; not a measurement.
{"formula": "BaCoP2O7", "space_group": "P2_1/c", "property": "relaxed structure and formation energy", "method": {"name": "r²SCAN+U (U = 2.3 eV on Co)", "program": "dft", "known_error": "On oxides and halides with a U in our tests, it missed measured formation enthalpies by 0.03 eV per atom and volumes by 1% on average. Its competing phases and elements may have used any of our builds. Put on one zero, their energies agreed within 0.13 meV per atom in nine of ten, but about one magnetic run in fifty ended in another state."}, "notes": ["A learned potential took the relaxation's first steps, and DFT finished it. No distortion of lower symmetry was looked for, except any that an order of spins or orbitals brings, so the crystal may be unstable against one.", "The hull is built from a list of measured and predicted phases of these elements, in the same method. Most of those were relaxed by a learned potential and then loosely by DFT, which in a few left the potential's cell as it was.", "The energies of the metals with a U, and of O₂, F₂ and Cl₂, each have a shift that is fitted to measured formation enthalpies.", "A label such as P1 counts that element's sites, in the structure's order.", "The formation energy is relative to bcc Ba, Co's fitted energy, black P (measured enthalpies usually start from red P or else from white P, which lies higher) and O₂'s fitted energy.", "In our tests on oxides, the gap in r²SCAN with a U missed measured ones by 0.5 eV on average, and was about as often too wide as too narrow.", "r²SCAN+U can choose the wrong magnetic order, or give one to a crystal that really has none."], "caution": "Some of these results are doubtful; see the notes after them.", "structure": {"cell": {"a": 5.516, "b": 8.435, "c": 13.921, "beta": 112.55}, "sites": [["Ba", "4e", 0.062, 0.1407, 0.2832], ["Co", "4e", 0.4235, 0.1564, 0.6095], ["P", "4e", 0.2015, 0.6902, 0.0162], ["P", "4e", 0.4164, 0.5475, 0.6602], ["O", "4e", 0.073, 0.1649, 0.4849], ["O", "4e", 0.2197, 0.6728, 0.9102], ["O", "4e", 0.2753, 0.6267, 0.5471], ["O", "4e", 0.293, 0.0779, 0.8048], ["O", "4e", 0.3026, 0.6254, 0.7333], ["O", "4e", 0.3413, 0.1265, 0.1473], ["O", "4e", 0.4052, 0.5896, 0.1005]], "relaxed_in": "r²SCAN+U (U = 2.3 eV on Co)", "before_relaxation": {"source": "a guess, made by putting other elements into a known structure and scaling its cell", "space_group": "P2_1/c", "cell": {"a": 5.536, "b": 8.529, "c": 14.002, "beta": 112.91}, "sites": [["Ba", "4e", 0.0623, 0.1454, 0.2806], ["Co", "4e", 0.4239, 0.159, 0.6073], ["P", "4e", 0.2087, 0.6948, 0.0192], ["P", "4e", 0.4159, 0.5487, 0.6642], ["O", "4e", 0.0592, 0.1694, 0.4797], ["O", "4e", 0.2168, 0.6843, 0.9129], ["O", "4e", 0.2881, 0.6272, 0.5524], ["O", "4e", 0.2946, 0.0774, 0.7951], ["O", "4e", 0.295, 0.6246, 0.7332], ["O", "4e", 0.3406, 0.1208, 0.1487], ["O", "4e", 0.4139, 0.5922, 0.0974]]}}, "values": {"formation_energy_eV_per_atom": -2.636, "energy_above_hull_meV_per_atom": 7, "band_gap_eV": 3.73, "gap_is_direct": true, "least_direct_gap_eV": 3.73, "density_g_per_cm3": 4.11, "volume_Å3_per_atom": 13.59, "magnetic_order": "antiferromagnetic", "kind_of_order_is_decided_in_this_method": false, "net_moment_μB_per_formula_unit": 0.0, "dimensions_of_bonding": 3, "is_polar": false, "nearest_neighbours_Å": {"P–O": 1.51, "Co–O": 2.0, "Ba–O": 2.63}, "neighbours": {"Ba": "9 O at 2.63 to 3.11 Å [1 more O at 3.56 Å]", "Co": "5 O at 2.00 to 2.15 Å [distorted CoO₅ square pyramid]", "P1 and P2": "4 O at 1.51 to 1.61 Å", "O1, O6 and O7": "1 P at 1.52 to 1.53 Å, 1 Co at 2.00 to 2.08 Å (P–O–Co 127 to 147°) and 1 Ba at 2.79 to 2.86 Å", "O2 and O5": "1 P at 1.52 to 1.53 Å, 1 Co at 2.09 to 2.15 Å (P–O–Co 115 to 123°) and 2 Ba at 2.76 to 3.11 Å", "O3": "2 P at 1.61 Å (130° apart)", "O4": "1 P at 1.51 Å and 2 Ba at 2.63 and 2.66 Å"}, "shortest_distances_of_other_pairs_Å": {"Ba–P": 3.44, "Ba–Co": 3.65}, "lowest_mixture_of_other_formulas": [{"formula": "BaCo3(P2O7)2", "space_group": "P2_1/c", "share_of_atoms": 0.667, "formation_energy_eV_per_atom": -2.395}, {"formula": "Ba2P2O7", "space_group": "Pnma", "share_of_atoms": 0.333, "formation_energy_eV_per_atom": -3.112, "structure_is_from": "the Materials Project"}], "energy_above_that_mixture_meV_per_atom": -2}, "measured": ["Measured on BaCoP2O7 (P-1): volume 12.73 Å³/atom (diffraction)."], "notes_on_the_results": {"notes": ["The lowest orders that were compared lie within 1 meV per magnetic atom of each other, so in this method the crystal would order only below about 10 K, if at all, unless other pairs of spins couple more strongly.", "Through its 9 O, Ba shares faces with 2 Ba and 1 Co, edges with 1 Co and 1 P, and corners with 2 Co and 7 P. Through its 5 O, Co shares a face with 1 Ba, an edge with 1 Ba, and corners with 2 Ba and 5 P. Through its 4 O, P1 shares corners with 4 Ba, 3 Co and 1 P (P–O–P 130°). Through its 4 O, P2 shares an edge with 1 Ba, and corners with 3 Ba, 2 Co and 1 P (P–O–P 130°).", "The crystal lies 7 meV per atom above another structure of this formula, a measured one (COD 1001375) in space group P-1. That structure has a formation energy of −2.643 eV per atom and 13.1 Å³ per atom, and is listed with 22 atoms in its primitive cell. On its own mesh of k-points, that structure's gap is 3.8 eV in r²SCAN+U (a full calculation may find another magnetic order, and a gap that differs by about 1 eV).", "The magnetic order is undecided, since the lowest states are too close to rank with confidence.", "Occupations of the d shells' natural orbitals, out of 1 for each spin, with U = 2.3 eV on Co: Co, majority 1.00 × 3, 0.99 × 2 and minority 1.00, 0.99, 0.12, 0.07, 0.03.", "The electrons with a U may settle in several states, and this is the lowest that a search found in this cell.", "The band gap is direct, at the zone-boundary point k = (0, 0.5, 0). Here k is in the reciprocal axes of the conventional cell."]}, "run_times": {"relaxation_and_ground_state": ["The learned potential PET-OMat, first guess at the structure, which DFT may not use (44 atoms): 10 s on 4 vCPUs (Intel Xeon).", "r²SCAN+U single point, 23 runs (spin-polarised): from 14 s (44 atoms, 12 k-points, light settings) to 6.0 min (44 atoms, 60 k-points) on 16 vCPUs, summing to 18 min.", "r²SCAN+U single point (44 atoms, 16 k-points, light settings): 26 s on 4 vCPUs (Intel Xeon).", "r²SCAN+U search for the lowest filling of the orbitals, 2 runs (44 atoms, 6 k-points, spin-polarised, light settings): 2.7 to 16 min each on 4 vCPUs (Intel Xeon).", "r²SCAN+U relaxation (44 atoms, 16 k-points, spin-polarised, 7 steps): 52 s on 16 vCPUs (Intel Xeon).", "r²SCAN+U single point with band energies, 2 runs (44 atoms, 60 k-points, spin-polarised): 86 s (bands at 55 k-points) and 2.2 min (bands at 5 k-points) on 16 vCPUs.", "Together these used 7.4 vCPU-hours."]}}